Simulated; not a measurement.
{"formula": "LiTiF5", "space_group": "C2/c", "property": "orbital make-up of the electronic states", "method": {"name": "r²SCAN, with Löwdin's projections of the states", "program": "our DFT code", "known_error": "In our tests on 61 crystals, our DFT code and VASP agreed within 0.05 eV on a centre and 1 point on a share nine times in ten, but another choice of orbitals often changes a share by 10 to 60% of itself, and typically moves a centre by 0.1 eV, or by 0.3 for an early metal's d and 0.7 for a metal's p."}, "notes": ["Our DFT code projects the states on free atoms' orbitals, made orthogonal by Löwdin's method, and our own script averages over energy, so counts and shares are approximate.", "A shell's centre is the mean energy of the middle 80% of its filled states, over all its element's atoms, and its marks are the means around their 10% and 90% points. Its count includes its share of the bonds, so a formally empty shell has one too.", "What a shell has below the lowest energy that is counted, as in the 2s bands of N, O and F, is left out, so its count can be short.", "Energies are from the valence-band top, and states are counted down to −12 eV. A shell may have gaps between its marks, so its centre is a mean and needn't be a level. Weight in a distant band can pull a mark far out, and the centre too.", "The shares of the highest filled and the lowest empty state are means over any states that are degenerate with them. Those within 0.3 eV can differ, since a flatter band nearby can outweigh that state.", "The rest of the states lies in shells that aren't named, such as most elements' outer s, or in no orbital, as between the atoms. Most metals' empty p shells aren't projected on, so their neighbours' counts and shares take in part of that weight.", "The remaining notes are on the crystal's structure and ground state.", "The gap of a halide in r²SCAN is typically 25 to 35% too narrow, by our tests."], "values": {"filled_shells": {"Ti 3d": {"electrons_per_atom": 1.7, "centre_eV": -2.82, "lower_mark_eV": -3.9, "upper_mark_eV": -1.5}, "F 2p": {"electrons_per_atom": 5.6, "centre_eV": -1.63, "lower_mark_eV": -3.2, "upper_mark_eV": -0.4}}, "shares_within_0.3_eV_of_the_valence_band_top_percent": {"F 2p": 100}, "shares_within_0.3_eV_of_the_conduction_band_bottom_percent": {"Ti 3d": 85, "F 2p": 14, "the rest": 2}, "shares_of_the_highest_filled_state_percent": {"F 2p": 100}, "shares_of_the_lowest_empty_state_percent": {"Ti 3d": 86, "F 2p": 13, "the rest": 1}}, "structure": {"cell": {"a": 8.129, "b": 6.733, "c": 7.559, "beta": 118.66}, "sites": [["Li", "4e", 0, 0.4414, 0.25], ["Ti", "4a", 0, 0, 0], ["F", "4e", 0, 0.9296, 0.25], ["F", "8f", 0.0299, 0.2632, 0.4564], ["F", "8f", 0.2445, 0.4653, 0.861]], "relaxed_in": "r²SCAN", "starting_structure": "a calculated one from the Alexandria database"}, "ground_state": {"method": "r²SCAN", "program": "our DFT code", "energy_above_hull_meV_per_atom": 12, "magnetic_order": "none"}, "run_times": {"this_property": ["Our DFT code, r²SCAN single point with density of states (14 atoms, 6×6×6 k-mesh, 12×12×12 k-mesh for the density of states): 50 s on 16 vCPUs (Intel Xeon)."]}}